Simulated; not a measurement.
{"formula": "RbTl2TaTe4", "space_group": "I222", "property": "band gap", "method": {"name": "HSE06, without phonons or spin–orbit coupling, but for the values that name the coupling", "program": "dft", "known_error": "In our tests HSE06 closed several narrow gaps, of up to 0.3 eV, and an optical one of 0.75 eV. A zero can also be false where the real crystal has a lower symmetry."}, "notes": ["The calculation keeps the crystal's symmetry, so it could miss a gap that needs orbitals or charges to order, or atoms to pair."], "structure": {"cell": {"a": 7.82, "b": 8.879, "c": 9.133}, "sites": [["Rb", "2a", 0, 0, 0], ["Tl", "4j", 0, 0.5, 0.3175], ["Ta", "2c", 0, 0, 0.5], ["Te", "8k", 0.2013, 0.175, 0.6522]], "relaxed_in": "r²SCAN+rVV10", "starting_structure": "a calculated one from the Alexandria database"}, "values": {"band_gap_eV": 0.0, "band_gap_with_spin_orbit_eV": 0.0}, "ground_state": {"method": "r²SCAN+rVV10", "program": "dft", "energy_above_hull_meV_per_atom": 94, "band_gap_eV": 0.0, "band_gap_with_spin_orbit_eV": 0.0, "magnetic_order": "none"}, "notes_on_the_results": {"notes": ["The valence and conduction bands overlap, by at least 0.09 eV.", "When HSE06 is made self-consistent with spin–orbit coupling, any gap is still under 0.05 eV."]}, "run_times": {"this_property": ["HSE06 single point with band energies (8 atoms, 45 k-points, bands at 4 k-points): 24 s on 16 vCPUs (Intel Xeon).", "HSE06 single point (8 atoms, 45 k-points): 8 s on 16 vCPUs (AMD EPYC).", "HSE06+SOC single point with band energies (8 atoms, 45 k-points, bands at 1 k-point): 2.1 min on 32 vCPUs (Intel Xeon).", "Together these used 75 vCPU-minutes."]}}